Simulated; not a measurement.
{"formula": "Na3Dy3SnSe8", "space_group": "R-3m", "property": "band gap", "method": {"name": "HSE06, without phonons or spin–orbit coupling", "program": "our DFT code", "known_error": "In our tests on six semiconductors with 4f electrons in the core, HSE06's gap was narrower than the measured one, mostly an edge of absorption, by 0.35 eV on average and by up to 0.6."}, "notes": ["Real 4f levels can lie within the gap, and absorb light below it.", "The gap with spin–orbit coupling isn't calculated, since our PAW files with 4f electrons in the core are only scalar-relativistic.", "Spin–orbit coupling, which is left out, may narrow this gap.", "The remaining notes are on the crystal's structure and ground state.", "Dy is calculated as trivalent, with its 4f electrons held in the core, so their moment and levels are left out. Its PAW file is pslibrary's, regenerated with an added f projector that was set by agreement with VASP."], "caution": "The crystal's structure or ground state is in some doubt; see the notes after the results.", "values": {"band_gap_eV": 0.83, "gap_type": "direct", "valence_top_at": "Γ", "conduction_bottom_at": "Γ", "least_direct_gap_eV": 0.83, "band_gap_with_spin_orbit_eV": null}, "structure": {"cell": {"a": 8.115, "c": 20.731}, "sites": [["Na", "9d", 0.5, 0, 0.5], ["Dy", "9e", 0.5, 0, 0], ["Sn", "3a", 0, 0, 0], ["Se", "6c", 0, 0, 0.2561], ["Se", "18h", 0.1599, 0.8401, 0.0759]], "relaxed_in": "r²SCAN+rVV10", "starting_structure": "a calculated one from the Alexandria database"}, "ground_state": {"method": "r²SCAN+rVV10", "program": "our DFT code", "energy_above_hull_meV_per_atom": 34, "band_gap_eV": 0.38, "magnetic_order_without_4f_moments": "none"}, "notes_on_the_results": {"notes": ["The remaining notes are on the crystal's structure and ground state.", "A further run in VASP shows that spin–orbit coupling may open, close or invert a gap in the ground state."]}, "run_times": {"this_property": ["Our DFT code, HSE06 single point with band energies (15 atoms, 50 k-points, bands at 2 k-points): 90 s on 16 vCPUs (AMD EPYC)."]}}